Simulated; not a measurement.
{"formula": "YPdIn3", "space_group": "Pnma", "property": "electric field gradients and quadrupole couplings", "method": {"name": "r²SCAN", "program": "our DFT code", "known_error": "In our tests on 74 crystals, 83 quadrupole couplings of various elements lay typically 10% from the measured ones, and within 25% four times in five, though small ones can be far off."}, "notes": ["The gradients are for atoms at rest. Vzz is the tensor's principal value of largest size. A coupling is the size of eQVzz/h, for the isotope's tabulated quadrupole moment Q (Stone, IAEA, INDC(NDS)-0833, 2021). A site's number counts its element's sites in the structure's order.", "Spin–orbit coupling is left out, which can move the gradients at and beside In. In our tests it moved some heavy elements' by next to nothing, and Bi's in Bi₂Se₃ by over half.", "The gradient at Pd is what is left of large parts that cancel. In our repeats of gradients over 0.3 × 10²¹ V/m² that passed our other checks, our DFT code's and VASP's sizes differed by over a quarter at 3 of 36 sites of Pd and 12 of 55 of Pt."], "caution": "Some of these results are doubtful; see the notes after them.", "structure": {"cell": {"a": 8.968, "b": 4.411, "c": 11.585}, "sites": [["Y", "4c", 0.1961, 0.25, 0.0082], ["Pd", "4c", 0.1105, 0.25, 0.3573], ["In", "4c", 0.0616, 0.25, 0.589], ["In", "4c", 0.3531, 0.25, 0.7113], ["In", "4c", 0.4033, 0.25, 0.3135]], "relaxed_in": "r²SCAN", "starting_structure": "a guess, made by putting other elements into a known structure and scaling its cell"}, "values": {"sites": {"Y": {"Vzz_1e21_V_per_m2": 3.89, "asymmetry": 0.38}, "Pd": {"Vzz_1e21_V_per_m2": 1.73, "asymmetry": 0.59, "isotope": "105Pd", "quadrupole_coupling_size_MHz": 27.6, "highest_NQR_line_MHz": 7.82}, "In1": {"Vzz_1e21_V_per_m2": 8.38, "asymmetry": 0.59, "Vzz_axis": "at 45° to its shortest bond (to Pd)", "isotope": "115In", "quadrupole_coupling_size_MHz": 156, "highest_NQR_line_MHz": 25.3}, "In2": {"Vzz_1e21_V_per_m2": 10.6, "asymmetry": 0.38, "Vzz_axis": "at 88° to its shortest bond (to Pd)", "isotope": "115In", "quadrupole_coupling_size_MHz": 197, "highest_NQR_line_MHz": 32.5}, "In3": {"Vzz_1e21_V_per_m2": -14.4, "asymmetry": 0.58, "Vzz_axis": "at 23° to its shortest bond (to Pd)", "isotope": "115In", "quadrupole_coupling_size_MHz": 268, "highest_NQR_line_MHz": 43.5}}}, "ground_state": {"method": "r²SCAN", "program": "our DFT code", "energy_above_hull_meV_per_atom": 52, "magnetic_order": "none"}, "notes_on_the_results": {"notes": ["By Löwdin's projections, In1's p orbital along the axis of Vzz holds 0.66 electrons, and the two across it 0.77 each on average; In2's p orbital along the axis of Vzz holds 0.65 electrons, and the two across it 0.78 each on average; In3's p orbital along the axis of Vzz holds 0.82 electrons, and the two across it 0.67 each on average. These counts move charge from anions to cations, so they compare only between sites with like neighbours, and to about 0.03 electron. In our tests an imbalance of under 0.2 electron followed the gradient poorly.", "At Y and Pd, a coarser mesh of k-points may change the gradient by up to a quarter, or by 0.04 × 10²¹ V/m² where it is small."]}, "run_times": {"this_property": ["Our DFT code, r²SCAN single point with electric field gradients, 2 runs (20 atoms): 31 s (192 k-points) and 49 s (400 k-points) on 16 vCPUs (Intel Xeon).", "Our DFT code, r²SCAN single point (20 atoms, 192 k-points): 45 s on 16 vCPUs (Intel Xeon).", "Together these used 33 vCPU-minutes."]}}